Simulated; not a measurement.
{"formula": "SrSi(PO4)2", "space_group": "C2/m", "property": "phonon spectrum", "method": {"name": "harmonic phonons by finite displacements in r²SCAN", "program": "Our DFT code for the forces and phonopy 4.13 for the interpolation, with our own scripts for the force constants and sums", "known_error": "In our tests of r²SCAN, 11 of 136 crystals with a measured structure had an imaginary mode, and in 7 crystals whose lowest mode was at 20i to 73i cm⁻¹, VASP's lay within 9 cm⁻¹ of it."}, "notes": ["The force constants are from frozen waves at 6 distinct wavevectors, on a superlattice that is at least 9 Å across.", "The LO–TO splitting is from Born charges and ε∞ found by perturbation theory in our DFT code with r²SCAN.", "The optical frequencies at Γ are without the shift of the longitudinal modes.", "The zone's boundary is listed only where a wave doubles the cell.", "The dispersion's lines are in the reciprocal axes of the conventional cell, and run from Γ up to the wave that doubles the primitive cell. A point with * is interpolated, which is least sure for the lowest branches, and can make a real mode imaginary. At ζ = 0 the longitudinal modes have their shift for that direction. On a superlattice under 10 Å across, a low mode with * can be off by half or more, as one was in our test of HfVGe.", "A negative frequency is an imaginary one.", "Wavevectors q are in the reciprocal axes of the conventional cell.", "The remaining notes are on the crystal's structure and ground state.", "The gap in r²SCAN is typically 20 to 30% too narrow, by our tests."], "caution": "Some of these results are doubtful; see the notes after them.", "structure": {"cell": {"a": 7.774, "b": 4.973, "c": 7.264, "beta": 94.26}, "sites": [["Sr", "2a", 0, 0, 0], ["Si", "2c", 0, 0, 0.5], ["P", "4i", 0.3654, 0, 0.7017], ["O", "4i", 0.2199, 0, 0.5502], ["O", "4i", 0.3135, 0, 0.8977], ["O", "8j", 0.0213, 0.2471, 0.3238]], "relaxed_in": "r²SCAN", "starting_structure": "a calculated one from the Open Quantum Materials Database"}, "values": {"has_imaginary_modes": true, "most_imaginary_frequency_cm-1": -40, "most_imaginary_at": "q = (1, 0, 1/2)", "highest_frequency_cm-1": 1268, "optical_frequencies_at_gamma_cm-1": [79, 103, 128, 176, 206, 208, 224, 261, 261, 300, 304, 418, 431, 440, 473, 494, 502, 526, 548, 559, 587, 617, 639, 681, 727, 957, 992, 1017, 1028, 1079, 1093, 1157, 1226], "highest_longitudinal_frequency_at_gamma_cm-1": 1268, "frequencies_at_zone_boundary_cm-1": {"q = (1, 0, 1/2)": [-40, 121, 132, 135, 154, 154, 171, 211, 224, 243, 313, 353, 356, 361, 373, 407, 414, 424, 446, 454, 529, 555, 570, 590, 627, 646, 668, 791, 963, 999, 1027, 1055, 1098, 1149, 1168, 1225], "q = (0, 0, 1/2)": [28, 75, 82, 84, 116, 116, 162, 200, 219, 223, 239, 287, 293, 316, 414, 433, 448, 476, 492, 503, 524, 551, 558, 587, 639, 658, 680, 766, 957, 992, 1016, 1030, 1080, 1102, 1225, 1252], "q = (1/2, 1/2, 0)": [52, 83, 118, 146, 168, 174, 187, 230, 242, 312, 319, 326, 349, 364, 375, 394, 402, 418, 456, 501, 512, 556, 560, 602, 630, 664, 672, 750, 980, 1010, 1038, 1046, 1104, 1122, 1170, 1225], "q = (1, 0, 0)": [65, 91, 93, 137, 157, 166, 178, 190, 233, 244, 317, 353, 361, 370, 373, 409, 412, 415, 447, 462, 524, 554, 568, 590, 612, 646, 681, 790, 963, 998, 1027, 1056, 1112, 1127, 1172, 1234], "q = (1/2, 1/2, 1/2)": [83, 94, 101, 144, 157, 182, 209, 219, 234, 304, 317, 332, 350, 364, 376, 393, 404, 420, 456, 502, 513, 553, 558, 590, 627, 667, 676, 751, 981, 1005, 1037, 1052, 1112, 1115, 1164, 1227]}, "dispersion_cm-1": {"(ζ, 0, 0)": {"ζ = 0": [0, 0, 0, 79, 121, 128, 177, 206, 208, 224, 261, 273, 300, 304, 418, 431, 443, 494, 502, 510, 526, 559, 582, 587, 639, 658, 681, 732, 957, 992, 1017, 1044, 1079, 1122, 1226, 1238], "ζ = 1/2*": [57, 79, 104, 107, 119, 145, 173, 207, 218, 234, 280, 301, 321, 328, 395, 425, 440, 453, 476, 490, 542, 561, 573, 579, 602, 646, 697, 767, 958, 997, 1035, 1045, 1092, 1124, 1193, 1241], "ζ = 1": [65, 91, 93, 137, 157, 166, 178, 190, 233, 244, 317, 353, 361, 370, 373, 409, 412, 415, 447, 462, 524, 554, 568, 590, 612, 646, 681, 790, 963, 998, 1027, 1056, 1112, 1127, 1172, 1234]}, "(0, ζ, 0)": {"ζ = 0": [0, 0, 0, 103, 112, 128, 176, 208, 209, 224, 261, 261, 300, 304, 418, 440, 473, 494, 501, 526, 548, 559, 572, 587, 617, 645, 681, 727, 957, 1017, 1028, 1079, 1093, 1135, 1157, 1226], "ζ = 1/2*": [45, 93, 119, 143, 173, 188, 206, 233, 259, 282, 296, 335, 337, 362, 372, 390, 416, 436, 474, 493, 527, 533, 546, 599, 645, 651, 681, 743, 995, 997, 1047, 1065, 1084, 1131, 1160, 1220], "ζ = 1": [65, 91, 93, 137, 157, 166, 178, 190, 233, 244, 317, 353, 361, 370, 373, 409, 412, 415, 447, 462, 524, 554, 568, 590, 612, 646, 681, 790, 963, 998, 1027, 1056, 1112, 1127, 1172, 1234]}, "(0, 0, ζ)": {"ζ = 0": [0, 0, 0, 79, 104, 128, 206, 208, 221, 224, 261, 262, 300, 304, 418, 431, 446, 473, 494, 502, 526, 550, 559, 587, 639, 658, 681, 766, 957, 992, 1017, 1030, 1079, 1102, 1226, 1251], "ζ = 1/4*": [42, 44, 65, 71, 98, 127, 189, 202, 221, 225, 244, 279, 295, 311, 416, 432, 447, 475, 493, 503, 525, 550, 559, 587, 639, 658, 680, 766, 957, 992, 1016, 1030, 1080, 1102, 1226, 1251], "ζ = 1/2": [28, 75, 82, 84, 116, 116, 162, 200, 219, 223, 239, 287, 293, 316, 414, 433, 448, 476, 492, 503, 524, 551, 558, 587, 639, 658, 680, 766, 957, 992, 1016, 1030, 1080, 1102, 1225, 1252]}}, "density_of_states": {"bin_width_cm-1": 100, "percent_of_modes": [6, 12, 12, 12, 12, 12, 8, 3, 0, 4, 9, 6, 3], "percent_imaginary": 0.1}, "mean_frequency_cm-1": null, "zero_point_energy_meV_per_atom": null, "vibrational_entropy_J_per_K_mol_atoms": null, "isochoric_heat_capacity_J_per_K_mol_atoms": null}, "ground_state": {"method": "r²SCAN", "program": "our DFT code", "energy_above_hull_meV_per_atom": 0, "magnetic_order": "none"}, "notes_on_the_results": {"notes": ["There are imaginary modes at 1 of the 6 wavevectors that were calculated. The lowest calculated mode is 40i cm⁻¹ at q = (1, 0, 1/2). It has 59% of its kinetic energy on Sr and 39% on O, and moves the atoms mostly along b. Sr moves furthest. So the crystal would distort at 0 K, unless zero-point motion prevents it. Heat can make such a structure stable, which harmonic phonons can't show.", "The sums over the modes don't count as values, since they need every mode to be real. With every imaginary mode taken as a real one of the same size, the sums over the zone give a mean frequency of 532 cm⁻¹, a zero-point energy of 98.9 meV per atom, and at 298 K an entropy of 14.6 and a heat capacity of 15.3 J/(K·mol of atoms). The lowest gap in the spectrum runs from 792 to 956 cm⁻¹."]}, "run_times": {"this_property": ["Our DFT code, r²SCAN single point, 27 runs (12 atoms, 120 k-points): 11 to 18 s each on 4 vCPUs (AMD EPYC), summing to 7.2 min.", "Our DFT code, r²SCAN single point, 74 runs (24 atoms, 60 k-points): 7 to 14 s each on 16 vCPUs (AMD EPYC), summing to 13 min.", "Our DFT code, r²SCAN DFPT permittivity and Born charges with their ground state (12 atoms, 64 k-points, further k-points of its own for the field's response): 11 s on 16 vCPUs (AMD EPYC).", "phonopy, phonon spectrum and thermal properties from given force constants (12 atoms): 11 s on 4 vCPUs (Intel Xeon).", "phonopy, phonon density of states from given force constants (12 atoms): 4 s on 4 vCPUs (Intel Xeon).", "phonopy, phonon dispersion from given force constants (12 atoms): 1 s on 4 vCPUs (Intel Xeon).", "Together these used 3.9 vCPU-hours."]}}